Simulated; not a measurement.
{"formula": "GeSi", "crystal": "ordered SiGe", "space_group": "F-43m", "property": "how much a point defect lowers the lattice thermal conductivity", "of": {"defect": "P on Si's site", "site": "4c (0.25, 0.25, 0.25)", "charge": 1, "unpaired_electrons": 0, "guest's_distance_from_that_site_in_r²SCAN_Å": 0.0, "masses_amu": {"P": 31.0, "Si": 28.1}, "1e20_per_cm3_as_percent_of_the_atoms": 0.21}, "series": ["Defects on Si's site in ordered SiGe, at a charge of +1, as scatterers of heat", "P on Si's site in ordered SiGe, at each charge, as a scatterer of heat", "P on Si's site in different crystals, at a charge of +1, as a scatterer of heat"], "method": {"programs": "VASP 6.6.1 for the forces, phono3py 4.13 for three-phonon scattering and the Boltzmann equation, FourPhonon 1.3 for four-phonon scattering, and our own scripts for the sum over the three lowest branches, isotope scattering (by Tamura's formula), relaxations, force constants and T-matrix", "steps": ["The defect's spin and starting structure were taken from a separate search of ours in VASP, among several structures.", "It was relaxed in r²SCAN in supercells of 64 and 216 sites, and from r²SCAN's structure in HSE06 and in PBEsol in 64, each at that method's own lattice constants, in a uniform background charge. Since one k-point can distort a defect in the small supercell, r²SCAN relaxed it there with 4 symmetric ones, and the force that one alone then leaves was taken out of the other two methods' relaxations. Its distances and stretching constants are given for the large supercell in r²SCAN, and for the small one in the other two.", "In each of those, force constants were calculated for the guest and its first neighbours, and for any far-moved or spin-bearing atoms and their neighbours, by moves of ±0.02 Å, with symmetry used for equivalent atoms. In r²SCAN's small supercell that was done for the nearest 17 atoms, out to about the second neighbours, and every method takes the outer ones' part from there. HSE06 and PBEsol take the change from the small supercell to the large one from r²SCAN. Further out, to about 11 Å, the change in the force constants comes from the defect's strain and the pure crystal's third-order constants.", "Each phonon's rate of scattering is the T-matrix's, which holds to all orders for one defect in an endless crystal (after Mingo and others, 2010). It's averaged over the defect's orientations, multiplied by the concentration, and added to the phonon's other rates. A rate that is given for a frequency is a weighted mean over the phonons within about 12% of it, each scaled to it as the fourth power (or within about 20% and as the square, for the pure crystal's). So near a sharp resonance it can be far from the rate at that very frequency. Mass and bonds interfere, so their separate parts don't add up to the whole. A resonance here is a frequency at which one scattering channel's phase shift rises through an odd multiple of π/2, where that channel scatters as strongly as it can. It may be sharp or very broad, and is counted only if the shift goes on by at least 0.1π before it falls back. The shifts are found with the crystal's spectrum smoothed over about 0.2% of its highest frequency, so a resonance that needs a sharper feature of that spectrum, such as a flat band's edge, isn't counted. In 200 tests on coarser grids of frequencies and wavevectors, 96% gave the same result within 3%. In the others the lowest resonance moved by up to 60%, or was found on only one grid.", "The pure crystal was relaxed in each method, at 0 K and with no thermal expansion. HSE06's was relaxed in r²SCAN with the hybrid's change in the forces and stress added, as found in a supercell of 64 atoms.", "Its harmonic force constants come from moving each atom by ±0.02 Å, in r²SCAN in a supercell of 216 atoms. HSE06's and PBEsol's are those, plus the method's own difference from r²SCAN in 64 atoms. Each supercell has one k-point, away from Γ, and a cutoff of 420 eV. The host's Ge has its d shell in the PAW core. The dipoles' long-range part has VASP's Born charges in PBEsol, and the electronic permittivity in r²SCAN from our DFT code.", "Its third- and fourth-order constants were fitted to the forces in small, randomly shaken supercells, in r²SCAN and in PBEsol. HSE06 has no fit of its own. It takes r²SCAN's, with the third order multiplied by 1.01, the ratio of the two methods' cubic forces in one shaken supercell.", "The conductivity is the lattice's alone, with three-phonon, four-phonon and natural isotope scattering, and is a mean over directions unless one is named. Relaxation times were summed over a mesh of 29,791 wavevectors, except in the three lowest branches, which our own script summed over 6,000 distinct ones that crowd towards Γ. There the three- and four-phonon rates are interpolated, with the three-phonon ones near Γ calculated on meshes two and four times as fine. For longer waves than were calculated, both are taken to fall as the square of the frequency. What the full solution of the Boltzmann equation adds to the relaxation times' result was taken from a mesh of 9,261 wavevectors, and the tunnelling between branches was added."], "known_error": "This method missed our pass mark against measurements at 300 K. For 11 impurities that give few free carriers, r²SCAN's added thermal resistivity is typically off by a factor of 1.6, either way, where the mark was 1.5. The worst three are off by 2.5 to 3, and the conductivity itself typically by 22%. Of 21 pairs of their samples that differ clearly, 15 are in the right order. A twelfth impurity gave no result. It's much worse for dopants that give free carriers. For five in Si, 3C-SiC and GaN, the measured added resistivity is typically four times r²SCAN's, and can be far more, probably because the carriers' own scattering is left out. So these values aren't those of a crystal with that many free carriers. The change in the force constants is cut off beyond the nearest atoms, in every method alike. Against r²SCAN's own forces for a frozen sound wave, on ten dopants, that put the bonds' part of the scattering off by about 10% in the middle of the acoustic band, and by a typical factor of 1.5 (2.7 at worst) at the lowest frequencies tested, either way. Against published calculations of 12 defects, r²SCAN's added resistivity is within 40% for nine. For three shallow dopants it's about two to four times smaller than theirs, which we haven't explained."}, "results": {"r²SCAN": {"mean_conductivity_at_300_K_without_free_carriers_W_per_m_K": {"pure": 128, "1e17 per cm³": 128, "1e18 per cm³": 128, "1e19 per cm³": 127, "1e20 per cm³": 117, "1e21 per cm³": 77.4}, "defects_per_cm3_that_lower_it_by": {"a tenth": 1.2e+20, "half": "over 1e21"}, "with_1e20_defects_per_cm3": {"fall_at_300_K_percent": 8.9, "added_thermal_resistivity_at_300_K_m_K_per_kW": 0.76, "conductivity_at_300_K_with_part_of_the_scattering_W_per_m_K": {"the change of mass alone": 127, "the change of the bonds alone": 117}, "other_conductivities_W_per_m_K": {"at 200 K": {"pure": 194, "with_defects": 175}, "at 400 K": {"pure": 95.0, "with_defects": 87.8}, "at 600 K": {"pure": 61.1, "with_defects": 57.7}, "with boundaries that limit free paths to 20 nm, at 300 K": {"pure": 10.5, "with_defects": 9.98}, "with boundaries that limit free paths to 100 nm, at 300 K": {"pure": 29.5, "with_defects": 27.2}, "with boundaries that limit free paths to 1000 nm, at 300 K": {"pure": 73.1, "with_defects": 65.5}}, "below_which_half_of_the_heat_is_carried_by_relaxation_times_at_300_K": {"frequency_THz": {"pure": 2.1}, "free_path_nm": {"pure": 780}}, "mean_scattering_rates_of_phonons_at_300_K_per_ns": {"0.5 THz": {"by_the_defects": 0.00025, "by_their_mass_alone": 1.5e-05, "by_their_bonds_alone": 0.00024, "in_the_pure_crystal": 0.74}, "1 THz": {"by_the_defects": 0.0062, "by_their_mass_alone": 0.00026, "by_their_bonds_alone": 0.0059, "in_the_pure_crystal": 1.9}, "1.5 THz": {"by_the_defects": 0.048, "by_their_mass_alone": 0.0015, "by_their_bonds_alone": 0.046, "in_the_pure_crystal": 2.6}, "2 THz": {"by_the_defects": 0.24, "by_their_mass_alone": 0.0062, "by_their_bonds_alone": 0.23, "in_the_pure_crystal": 4.0}, "3 THz": {"by_the_defects": 5.8, "by_their_mass_alone": 0.077, "by_their_bonds_alone": 5.8, "in_the_pure_crystal": 22}, "4 THz": {"by_the_defects": 4.7, "by_their_mass_alone": 0.08, "by_their_bonds_alone": 4.5, "in_the_pure_crystal": 33}}}, "lowest_resonance": "none up to 4.8 THz, below which over 90% of the pure crystal's heat is carried", "the_guest's_neighbours": [{"to": "4 Ge", "distance_Å": 2.42, "stretching_constant_eV_per_Å2": 5.3}], "Si's_neighbours_in_the_pure_crystal": [{"to": "4 Ge", "distance_Å": 2.4, "stretching_constant_eV_per_Å2": 7.3}], "principal_stiffnesses_against_moving_that_atom_alone_eV_per_Å2": {"P": [11.6, 11.6, 11.6], "Si in the pure crystal": [13.1, 13.1, 13.1]}}, "HSE06": {"mean_conductivity_at_300_K_without_free_carriers_W_per_m_K": {"pure": 133, "1e17 per cm³": 133, "1e18 per cm³": 133, "1e19 per cm³": 132, "1e20 per cm³": 121, "1e21 per cm³": 80.9}, "defects_per_cm3_that_lower_it_by": {"a tenth": 1.1e+20, "half": "over 1e21"}, "with_1e20_defects_per_cm3": {"fall_at_300_K_percent": 9.1, "added_thermal_resistivity_at_300_K_m_K_per_kW": 0.75, "conductivity_at_300_K_with_part_of_the_scattering_W_per_m_K": {"the change of mass alone": 133, "the change of the bonds alone": 121}, "other_conductivities_W_per_m_K": {"at 200 K": {"pure": 203, "with_defects": 183}, "at 400 K": {"pure": 99.5, "with_defects": 91.6}, "at 600 K": {"pure": 64.4, "with_defects": 60.6}, "with boundaries that limit free paths to 20 nm, at 300 K": {"pure": 10.7, "with_defects": 10.2}, "with boundaries that limit free paths to 100 nm, at 300 K": {"pure": 30.5, "with_defects": 27.8}, "with boundaries that limit free paths to 1000 nm, at 300 K": {"pure": 75.5, "with_defects": 67.3}}, "below_which_half_of_the_heat_is_carried_by_relaxation_times_at_300_K": {"frequency_THz": {"pure": 2.2}, "free_path_nm": {"pure": 810}}, "mean_scattering_rates_of_phonons_at_300_K_per_ns": {"0.5 THz": {"by_the_defects": 0.00024, "by_their_mass_alone": 1.5e-05, "by_their_bonds_alone": 0.00023, "in_the_pure_crystal": 0.68}, "1 THz": {"by_the_defects": 0.0058, "by_their_mass_alone": 0.00025, "by_their_bonds_alone": 0.0056, "in_the_pure_crystal": 1.9}, "1.5 THz": {"by_the_defects": 0.046, "by_their_mass_alone": 0.0015, "by_their_bonds_alone": 0.044, "in_the_pure_crystal": 2.6}, "2 THz": {"by_the_defects": 0.23, "by_their_mass_alone": 0.006, "by_their_bonds_alone": 0.22, "in_the_pure_crystal": 3.8}, "3 THz": {"by_the_defects": 6.0, "by_their_mass_alone": 0.077, "by_their_bonds_alone": 6.0, "in_the_pure_crystal": 22}, "4 THz": {"by_the_defects": 5.1, "by_their_mass_alone": 0.081, "by_their_bonds_alone": 5.0, "in_the_pure_crystal": 30}}}, "lowest_resonance": "none up to 4.9 THz, below which over 90% of the pure crystal's heat is carried", "the_guest's_neighbours": [{"to": "4 Ge", "distance_Å": 2.41, "stretching_constant_eV_per_Å2": 5.7}], "Si's_neighbours_in_the_pure_crystal": [{"to": "4 Ge", "distance_Å": 2.4, "stretching_constant_eV_per_Å2": 7.7}], "principal_stiffnesses_against_moving_that_atom_alone_eV_per_Å2": {"P": [12.3, 12.3, 12.3], "Si in the pure crystal": [13.5, 13.5, 13.5]}}, "PBEsol": {"mean_conductivity_at_300_K_without_free_carriers_W_per_m_K": {"pure": 107, "1e17 per cm³": 107, "1e18 per cm³": 107, "1e19 per cm³": 106, "1e20 per cm³": 98.2, "1e21 per cm³": 66.7}, "defects_per_cm3_that_lower_it_by": {"a tenth": 1.2e+20, "half": "over 1e21"}, "with_1e20_defects_per_cm3": {"fall_at_300_K_percent": 8.5, "added_thermal_resistivity_at_300_K_m_K_per_kW": 0.86, "conductivity_at_300_K_with_part_of_the_scattering_W_per_m_K": {"the change of mass alone": 107, "the change of the bonds alone": 98.3}, "other_conductivities_W_per_m_K": {"at 200 K": {"pure": 168, "with_defects": 151}, "at 400 K": {"pure": 77.5, "with_defects": 72.1}, "at 600 K": {"pure": 48.1, "with_defects": 45.8}, "with boundaries that limit free paths to 20 nm, at 300 K": {"pure": 9.7, "with_defects": 9.19}, "with boundaries that limit free paths to 100 nm, at 300 K": {"pure": 26.1, "with_defects": 23.8}, "with boundaries that limit free paths to 1000 nm, at 300 K": {"pure": 61.0, "with_defects": 54.7}}, "below_which_half_of_the_heat_is_carried_by_relaxation_times_at_300_K": {"frequency_THz": {"pure": 1.9}, "free_path_nm": {"pure": 840}}, "mean_scattering_rates_of_phonons_at_300_K_per_ns": {"0.5 THz": {"by_the_defects": 0.00037, "by_their_mass_alone": 1.9e-05, "by_their_bonds_alone": 0.00035, "in_the_pure_crystal": 0.9}, "1 THz": {"by_the_defects": 0.0092, "by_their_mass_alone": 0.00033, "by_their_bonds_alone": 0.0088, "in_the_pure_crystal": 2.1}, "1.5 THz": {"by_the_defects": 0.076, "by_their_mass_alone": 0.002, "by_their_bonds_alone": 0.073, "in_the_pure_crystal": 2.7}, "2 THz": {"by_the_defects": 0.53, "by_their_mass_alone": 0.011, "by_their_bonds_alone": 0.53, "in_the_pure_crystal": 7.5}, "3 THz": {"by_the_defects": 14, "by_their_mass_alone": 0.11, "by_their_bonds_alone": 15, "in_the_pure_crystal": 34}, "4 THz": {"by_the_defects": 4.2, "by_their_mass_alone": 0.082, "by_their_bonds_alone": 4.0, "in_the_pure_crystal": 35}}}, "lowest_resonance": "none up to 4.4 THz, below which over 90% of the pure crystal's heat is carried", "the_guest's_neighbours": [{"to": "4 Ge", "distance_Å": 2.42, "stretching_constant_eV_per_Å2": 5.4}], "Si's_neighbours_in_the_pure_crystal": [{"to": "4 Ge", "distance_Å": 2.41, "stretching_constant_eV_per_Å2": 7.2}], "principal_stiffnesses_against_moving_that_atom_alone_eV_per_Å2": {"P": [11.0, 11.0, 11.0], "Si in the pure crystal": [12.3, 12.3, 12.3]}}}, "agreement": "At 300 K, 1e20 of these defects per cm³ lower the mean conductivity by 8.9% in r²SCAN, 9.1% in HSE06 and 8.5% in PBEsol. So the methods agree closely on the added resistivity, whose largest value is 1.15 times the smallest. Beside that of the Si that it replaces, the guest's mean stiffness is 12% lower in r²SCAN, 9% lower in HSE06 and 11% lower in PBEsol. In every method the change of the bonds alone scatters more than that of mass. None of them has a resonance in the range that was searched.", "structure": {"host": {"cell_in_Å": {"r²SCAN": {"a": 5.553}, "HSE06": {"a": 5.546}, "PBEsol": {"a": 5.56}}, "sites_in_r²SCAN": [["Ge", "4a", 0.0, 0.0, 0.0], ["Si", "4c", 0.25, 0.25, 0.25]], "starting_structure": "a calculated one from the Materials Project"}, "the_guest's_place_in_r²SCAN_as_fractions_of_the_cell": [0.25, 0.25, 0.25], "nearby_atoms_in_r²SCAN_in_Å_from_the_guest_with_x_along_a_and_y_in_the_plane_of_a_and_b": [["P", 0.0, 0.0, 0.0], ["Ge", -1.4, -1.4, -1.39], ["Ge", 1.4, 1.4, -1.4], ["Ge", 1.39, -1.4, 1.4], ["Ge", -1.4, 1.39, 1.4], ["Si", 2.78, 2.78, 0.02], ["Si", -2.78, -2.78, 0.03], ["Si", -2.78, 0.02, -2.77], ["Si", -0.02, 2.78, -2.78], ["Si", 2.77, 0.02, 2.78], ["Si", -0.03, -2.78, 2.78], ["Si", 2.77, -2.78, -0.02], ["Si", 0.02, -2.78, -2.77], ["Si", 2.78, -0.02, -2.78], ["Si", -2.78, 2.77, -0.02], ["Si", -2.78, -0.03, 2.78], ["Si", 0.02, 2.77, 2.78]]}, "notes": {"on all the methods": ["These values are for this defect alone, spread at random, with no clusters or precipitates. The higher concentrations may be far more than the crystal can dissolve.", "A charged defect comes with free carriers or with other defects that balance its charge, and their own scattering is left out, as is any heat that carriers conduct. For a shallow dopant, the free carriers can scatter more than the dopant does.", "Spin–orbit coupling is left out.", "In r²SCAN, the added resistivity at 1e20 per cm³ changes by 0.77% without the finest mesh of wavevectors, by relaxation times, and by 2% if the second neighbours' own force constants come from the strain alone.", "The real material's atoms are disordered, which scatters phonons strongly. This ordered model conducts much better, so a defect lowers its conductivity by a larger share.", "The pure crystal's own force constants and scattering rates were calculated once beforehand, in 105 core-hours, which the runs below leave out.", "VASP prints its BRMIX warning once in a charged cell's first, rough run, since that starts from neutral atoms' density. That one is harmless."]}, "run_times": ["r²SCAN relaxation in VASP, 2 runs (64 to 216 atoms): 247 to 491 s each on 32 vCPUs (Intel Xeon).", "r²SCAN relaxation in VASP (64 atoms): 176 s on 16 vCPUs (AMD EPYC).", "r²SCAN force constants in VASP (64 atoms): 799 s on 16 vCPUs (AMD EPYC).", "the change in the force constants, and the supercell's stability, 4 runs: 2 s each on 4 vCPUs (AMD EPYC, Intel Xeon).", "r²SCAN force constants in VASP, 2 runs (216 atoms): 1,552 to 1,654 s each on 32 vCPUs (AMD EPYC).", "the T-matrix, and the Boltzmann equation in phono3py, 3 runs: 278 to 427 s each on 16 vCPUs (AMD EPYC, Intel Xeon).", "the scattering's phase shifts, for any resonances, 3 runs: 79 to 100 s each on 16 vCPUs (AMD EPYC, Intel Xeon).", "HSE06 relaxation in VASP (64 atoms): 246 s on 16 vCPUs (Intel Xeon).", "HSE06 force constants in VASP (64 atoms): 1,179 s on 16 vCPUs (AMD EPYC).", "PBEsol relaxation in VASP (64 atoms): 43 s on 16 vCPUs (AMD EPYC).", "PBEsol force constants in VASP (64 atoms): 172 s on 16 vCPUs (AMD EPYC)."]}